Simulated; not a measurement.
{"formula": "PrInO3", "space_group": "Pnma", "property": "Bader charges", "method": {"name": "r²SCAN, with Bader's analysis of the density", "program": "our DFT code", "known_error": "In our tests on ten compounds of lanthanides with 4f in the core, our DFT code's charge on the lanthanide was 0.03 to 0.08 e higher than VASP's, and no other element's differed by more."}, "notes": ["A Bader charge is not an oxidation state: in a salt it's usually smaller, and in an alloy it also counts how the atoms share the space.", "Our own script averages the atoms' charges, and gives any maximum of the density on a bond between two like atoms of a non-metal or metalloid to those atoms.", "The remaining notes are on the crystal's structure and ground state.", "Pr is calculated as trivalent, with its 4f electrons held in the core, so their moment and levels are left out. Its PAW file is pslibrary's, regenerated with an added f projector that was set by agreement with VASP.", "Pr's filled 4f level can really lie above the anions' bands, and narrow the gap greatly.", "The gap in r²SCAN is usually too narrow, unless a real 4f level lies inside it."], "caution": "The crystal's structure or ground state is in some doubt; see the notes after the results.", "structure": {"cell": {"a": 5.958, "b": 8.205, "c": 5.676}, "sites": [["Pr", "4c", 0.0606, 0.25, 0.4812], ["In", "4a", 0, 0, 0], ["O", "4c", 0.4526, 0.25, 0.6182], ["O", "8d", 0.1971, 0.5618, 0.6945]], "relaxed_in": "r²SCAN", "starting_structure": "a calculated one from the Materials Project"}, "values": {"mean_charges_e": {"Pr": 2.21, "In": 1.93, "O": -1.38}, "mean_basin_volumes_Å3": {"Pr": 17.1, "In": 11.3, "O": 13.7}}, "ground_state": {"method": "r²SCAN", "program": "our DFT code", "energy_above_hull_meV_per_atom": 0, "magnetic_order_without_4f_moments": "none"}, "notes_on_the_results": {"notes": ["The remaining notes are on the crystal's structure and ground state.", "Learned potentials relaxed some other structures of this formula and put them higher, and DFT didn't calculate them, so one may still be lower."]}, "run_times": {"this_property": ["Our DFT code, r²SCAN single point with Bader charges (20 atoms, 150 k-points): 34 s on 4 vCPUs (AMD EPYC)."]}}